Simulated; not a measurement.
{"formula": "NiSbSe4", "space_group": "P2/m", "property": "Mössbauer parameters", "of": {"nucleus": "121Sb"}, "method": {"name": "r²SCAN+rVV10", "program": "dft", "known_error": "In our tests its isomer shifts missed 16 measured ones by 0.5 mm/s on average, and its quadrupole couplings missed 83 measured ones of various elements, three of them Sb's, by 10% in the median."}, "notes": ["The parameters are for atoms at rest. Velocities are for the γ ray of 37.13 keV. The coupling is eQVzz, for the ground level's tabulated quadrupole moment Q of −543 mb (Stone, IAEA, INDC(NDS)-0833, 2021).", "The hyperfine field rests on the calculated magnetic order, leaves out its orbital and dipolar parts, and isn't given as a value. At Sb in Pd₂MnSb it was 15% too large (Phys. Rev. C 13, OSTI 7362589).", "The isomer shift is against InSb, from the density at the nucleus by a straight line that is fitted to the measured shifts of 16 sites. In our tests that line put InSb itself at +0.47 mm/s, and not at zero. How well it ranks similar crystals hasn't been tested.", "Spin–orbit coupling is left out, which can move the gradients at and beside Sb. In our tests it moved some heavy elements' by next to nothing, and Bi's in Bi₂Se₃ by over half.", "The gradients are those of the magnetic state, whose order, uneven filling of the orbitals or slight distortion can give a site a gradient or an asymmetry that the structure's symmetry forbids.", "Where the asymmetry is near 1, the signs and Vzz's axis say little.", "The remaining notes are on the crystal's structure and ground state.", "Without a U, r²SCAN+rVV10 can turn an insulating sulfide or selenide with moments into a metal, as r²SCAN did GaV₄S₈ in our tests, though most such metals had no gap in HSE06 either."], "caution": "The crystal's structure or ground state is in some doubt; see the notes after the results.", "structure": {"cell": {"a": 6.298, "b": 3.669, "c": 6.246, "beta": 108.14}, "sites": [["Ni", "1a", 0, 0, 0], ["Sb", "1e", 0.5, 0.5, 0], ["Se", "2m", 0.2227, 0, 0.7435], ["Se", "2n", 0.2117, 0.5, 0.2354]], "relaxed_in": "r²SCAN+rVV10", "starting_structure": "a calculated one from the Alexandria database"}, "values": {"sites": {"Sb": {"isomer_shift_mm_per_s": -0.94, "quadrupole_coupling_mm_per_s": 1.56, "Vzz_1e21_V_per_m2": -3.57, "asymmetry": 0.84, "Vzz_axis": "towards a neighbouring Se", "contact_hyperfine_field_T": null}}}, "ground_state": {"method": "r²SCAN+rVV10", "program": "dft", "energy_above_hull_meV_per_atom": 83, "magnetic_order": "antiferromagnetic", "kind_of_order_is_decided_in_this_method": false}, "notes_on_the_results": {"notes": ["At Sb the calculation gives a contact hyperfine field of zero.", "By Löwdin's projections, Sb's valence shell holds 1.60 s and 2.60 p electrons, of which the p orbital along the axis of Vzz holds 0.87 electrons, and the two across it 0.86 each on average. These counts move charge from anions to cations, so they compare only between sites with like neighbours, and to about 0.03 electron. In our tests an imbalance of under 0.2 electron followed the gradient poorly. In a few test crystals an s electron was worth about −19 mm/s of shift, and a p electron +1.", "The remaining notes are on the crystal's structure and ground state.", "The magnetic order is undecided, since the lowest states are too close to rank with confidence. DFT often gives a metal weak moments that the real one lacks, so this one's may not be real."]}, "run_times": {"this_property": ["r²SCAN+rVV10 single point with electric field gradients, 2 runs (12 atoms, spin-polarised): 33 s (7×7×7 k-mesh) and 2.0 min (9×9×9 k-mesh) on 16 vCPUs.", "r²SCAN+rVV10 single point (12 atoms, 384 k-points, spin-polarised): 60 s on 16 vCPUs (AMD EPYC).", "Together these used 57 vCPU-minutes."]}}